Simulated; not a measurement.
{"formula": "CoRh5Ir6", "space_group": "Immm", "property": "relaxed structure and formation energy", "method": {"name": "r²SCAN", "program": "our DFT code", "known_error": "On magnetic metals in our tests, it missed measured formation enthalpies by 0.08 eV per atom and volumes by 2% on average. Its competing phases and elements may have used any of our builds. Put on one zero, their energies agreed within 0.13 meV per atom in nine of ten, but about one magnetic run in fifty ended in another state."}, "notes": ["A learned potential took the relaxation's first steps, and DFT finished it. No distortion of lower symmetry was looked for, except any that an order of spins or orbitals brings, so the crystal may be unstable against one.", "The values with spin–orbit coupling rest on a further run, with no atom moved and the spins started along c. All the others leave it out. In our tests on six compounds, our DFT code and VASP differed by 0.01 eV per atom on average in the coupling's effect on the formation energy.", "The hull is built from a list of measured and predicted phases of these elements, in the same method. Most of those were relaxed by a learned potential and then loosely by DFT, which in a few left the potential's cell as it was.", "In our tests the cohesive energies of 22 transition metals missed by 0.4 eV per atom on average, and a compound carries its elements' errors in proportion.", "The states at the Fermi level are averaged over about 0.1 eV.", "A label such as Rh1 counts that element's sites, in the structure's order.", "The formation energy is relative to ferromagnetic fcc Co (lower in r²SCAN than its usual form), fcc Rh and fcc Ir.", "Our list of phases has no other structure of this formula, so none was compared.", "r²SCAN puts the magnetic metals Cr, Fe and Co too low in energy beside many of their compounds, so one that has been made can seem unstable, most of all where that element is among its competing phases. In our tests, the formation energies of CoSb, Co₂P, Zr₂Co, HfCo₂, FeGe, FeSi and Cr₃Si lay about 0.1 to 0.2 eV per atom above measured ones, but those of Pt's alloys with Cr or Fe (CrPt₃, FePt, FePt₃ and Fe₃Pt) lay about as far below.", "r²SCAN can give a metal moments that are too large, or that the real one lacks, and can choose the wrong order."], "caution": "Some of these results are doubtful; see the notes after them.", "structure": {"cell": {"a": 3.806, "b": 7.605, "c": 11.418}, "sites": [["Co", "2a", 0, 0, 0], ["Rh", "2d", 0.5, 0, 0.5], ["Rh", "4i", 0, 0, 0.3336], ["Rh", "4j", 0.5, 0, 0.1652], ["Ir", "4h", 0, 0.253, 0.5], ["Ir", "8l", 0, 0.2481, 0.1659]], "relaxed_in": "r²SCAN", "before_relaxation": {"source": "a calculated one from the Alexandria database", "space_group": "Immm", "cell": {"a": 3.834, "b": 7.674, "c": 11.511}, "sites": [["Co", "2a", 0, 0, 0], ["Rh", "2d", 0.5, 0, 0.5], ["Rh", "4i", 0, 0, 0.3332], ["Rh", "4j", 0.5, 0, 0.1653], ["Ir", "4h", 0, 0.2541, 0.5], ["Ir", "8l", 0, 0.2477, 0.1654]]}}, "values": {"formation_energy_eV_per_atom": 0.004, "energy_above_hull_meV_per_atom": 32, "cohesive_energy_eV_per_atom": 6.22, "band_gap_eV": 0.0, "states_at_fermi_level_per_eV_per_atom": 1.03, "unenhanced_sommerfeld_coefficient_mJ_per_K2_per_mol_of_atoms": 2.43, "density_g_per_cm3": 17.35, "volume_Å3_per_atom": 13.77, "magnetic_order": "antiferromagnetic", "kind_of_order_is_decided_in_this_method": false, "net_moment_μB_per_formula_unit": 0.0, "formation_energy_with_spin_orbit_eV_per_atom": -0.01, "band_gap_with_spin_orbit_eV": 0.0, "states_at_fermi_level_with_spin_orbit_per_eV_per_atom": 1.04, "dimensions_of_bonding": 3, "is_polar": false, "nearest_neighbours_Å": {"Rh–Ir": 2.66, "Co–Ir": 2.67, "Rh–Rh": 2.69}, "neighbours": {"Co": "8 Ir at 2.67 Å and 4 Rh at 2.68 Å [cuboctahedron]", "Rh1": "4 Rh at 2.69 Å and 8 Ir (4 at 2.69 and 4 at 2.71 Å) [cuboctahedron]", "Rh2": "8 Ir (2 at 2.69 and 6 at 2.70 Å) and 4 Rh (2 at 2.69 and 2 at 2.71 Å) [cuboctahedron]", "Rh3": "8 Ir (2 at 2.66, 4 at 2.68 and 2 at 2.72 Å), 2 Co at 2.68 Å and 2 Rh at 2.71 Å [cuboctahedron]", "Ir1": "6 Rh (2 at 2.66, 2 at 2.70 and 2 at 2.71 Å), 2 Co at 2.67 Å and 4 Ir at 2.69 Å [cuboctahedron]", "Ir2": "1 Co at 2.67 Å, 7 Rh at 2.68 to 2.72 Å and 4 Ir (2 at 2.69 and 2 at 2.70 Å) [cuboctahedron]"}, "shortest_distances_of_other_pairs_Å": {"Co–Co": 3.81}, "lowest_mixture_of_other_formulas": [{"formula": "Rh4Ir5", "space_group": "I4/mmm", "share_of_atoms": 0.571, "formation_energy_eV_per_atom": -0.028, "structure_is_from": "OQMD"}, {"formula": "RhIr2", "space_group": "Immm", "share_of_atoms": 0.274, "formation_energy_eV_per_atom": -0.027, "structure_is_from": "Alexandria"}, {"formula": "Co7Rh6", "space_group": "R-3m", "share_of_atoms": 0.155, "formation_energy_eV_per_atom": -0.029, "structure_is_from": "our own calculations"}], "energy_above_that_mixture_meV_per_atom": 32}, "notes_on_the_results": {"notes": ["The magnetic order is undecided, since the lowest states are too close to rank with confidence."]}, "run_times": {"relaxation_and_ground_state": ["The learned potential PET-OMat, first guess at the structure, which DFT may not use (12 atoms): 10 s on 4 vCPUs (AMD EPYC).", "Our DFT code, r²SCAN single point, 2 runs (12 atoms): 12 s (288 k-points, light settings) and 15 s (48 k-points, spin-polarised) on 4 vCPUs (Intel Xeon).", "Our DFT code, r²SCAN single point, 7 runs (spin-polarised): from 10 s (12 atoms, 288 k-points, light settings) to 39 s (24 atoms, 192 k-points, light settings) on 16 vCPUs (AMD EPYC), summing to 3.1 min.", "Our DFT code, r²SCAN relaxation, 3 runs (spin-polarised): from 21 s (12 atoms, 288 k-points, 5 steps) to 31 s (24 atoms, 120 k-points, 4 steps) on 16 vCPUs (AMD EPYC), summing to 77 s.", "Our DFT code, r²SCAN relaxation (24 atoms, 120 k-points, spin-polarised, 6 steps): 14 min on 16 vCPUs (AMD EPYC).", "Our DFT code, r²SCAN single point, 2 runs (24 atoms, 270 k-points, spin-polarised): 4.8 to 5.2 min each on 32 vCPUs (AMD EPYC).", "Our DFT code, r²SCAN single point with band energies (24 atoms, 270 k-points, bands at 120 k-points, spin-polarised): 77 s on 16 vCPUs (AMD EPYC).", "Our DFT code, r²SCAN single point with density of states (24 atoms, 72 k-points, 576-point k-mesh for the density of states, spin-polarised): 89 s on 16 vCPUs (Intel Xeon).", "Our DFT code, r²SCAN+SOC single point with density of states (24 atoms, 72 k-points, 576-point k-mesh for the density of states): 3.2 min on 16 vCPUs (AMD EPYC).", "Together these used 12 vCPU-hours."]}}